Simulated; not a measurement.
{"material": "amorphous Nb₀.₇Si₀.₃O₁.₇₁N₀.₄₃ on GaN", "family": "amorphous insulators on GaN and silicon carbide", "design": {"channel": "GaN", "host": "Nb", "guest": "Si", "share": 0.3, "nitrogen": 0.2}, "what": "band alignment of amorphous Nb₀.₇Si₀.₃O₁.₇₁N₀.₄₃ on GaN(0001)", "method": "The line-up is the mean of 10 stacks in r²SCAN, and the insulator's edges are the median of 6 vibrating cells in dielectric-dependent PBE0. All were quenched with the learned potential PET-MAD. The channel's edges are HSE06's, with spin–orbit coupling. The code is our DFT code, but for the channel's lattice and spin–orbit shift and the permittivity, which are VASP's. The interfaces are abrupt, with no interlayer. A stack has a gap if r²SCAN gives it over 0.3 eV at its one k-point. The others are averaged in, and the barriers are unsound if they are the majority. The optical permittivity is from r²SCAN in VASP.", "check_against_measurements": {"summary": "Barriers for holes were compared with 18 photoemission values from three groups, mostly of simple oxides on GaN. A change of insulator within one group's values was 0.63 eV off, against 1.03 eV for predicting no change, but among the metal oxides alone it was hardly better than predicting no change. Barriers for electrons failed the same check (1.6 eV off, no better than no change), and oxynitrides, the interface's own dipole and the other properties are unchecked.", "properties": {"barrier for holes": {"bar": "missed, with an error in a change of 0.63 eV, where 0.5 was allowed and predicting no change gives 1.03", "least_change_taken_as_resolved": "0.65 eV"}}, "failed": {"barrier for electrons": "an error in a change of 1.63 eV, against a bar of 0.50 and 1.60 for predicting no change"}}, "known_limit": "Against 12 measured cases on GaN and SiC, ten of this method's conduction edges were within about 0.8 eV, as often high as low. MgO's was about 3 eV too low, and that of an oxide of Al and Ti 1.5 eV too high. So a change in the barrier for electrons between insulators was no better than predicting none.", "caveats": ["By our own rule, a cell is partly crystallised if its cations' strongest Bragg peak is over half a perfect crystal's. Glassy ones have 0.15 to 0.4 of it, and some lie between.", "The hybrid's gaps of these glasses can miss those of real films by about 2 eV either way. Silica's is 9.9 eV against a measured 8.9 (Afanas'ev and Stesmans, 2000), and MgO's barriers on GaN are 2.3 eV for holes and 0.1 for electrons, against a measured 1.2 and 2.8 (Supardan and colleagues, 2019)."], "percent_of_stacks_with_a_gap": 100.0, "channel_gap_ev": 3.154, "values": {"electron_barrier_ev": 0.809, "hole_barrier_ev": 0.534, "insulator_gap_ev": 4.496}, "standard_errors_of_sampling": {"electron_barrier_ev": 0.228, "hole_barrier_ev": 0.198, "insulator_gap_ev": 0.213}, "partly_crystallised_but_counted_with_the_rest": {"stacks": "0 of 10", "cells_of_the_glass": "0 of 6"}, "definitions": "The barrier for holes is the channel's valence edge less the insulator's, and that for electrons is the insulator's conduction edge less the channel's. By our own rule, the glass's valence edge passes over one filled level for every 20 anions, which in oxides usually puts it 0.2 to 0.7 eV under the highest, and with nitrogen can put it further. Its conduction edge passes over up to as many empty levels that are spread over fewer than ten atoms.", "run_times": ["r²SCAN and HSE06 on the channel's crystal in our DFT code (4 atoms): 11 s on 16 vCPUs (Intel Xeon).", "melt, quench and vibrations of the glass with PET-MAD, 6 runs (107 atoms): 812 to 2,310 s each on 4 vCPUs (AMD EPYC, Intel Xeon).", "r²SCAN relaxation of the glass in our DFT code, 6 runs (107 atoms): 231 to 570 s each on 16 vCPUs (AMD EPYC, Intel Xeon).", "levels of the glass in our DFT code, once with HSE06 and twice with dielectric-dependent PBE0, 6 runs (107 atoms): 359 to 944 s each on 16 vCPUs (AMD EPYC, Intel Xeon).", "melt and quench of the insulator on the channel with PET-MAD, 10 runs (289 atoms): 555 to 2,943 s each on 16 vCPUs (AMD EPYC, Intel Xeon).", "r²SCAN relaxation of the stack in our DFT code, 10 runs (379 atoms): 423 to 1,309 s each on 16 vCPUs (AMD EPYC, Intel Xeon)."]}